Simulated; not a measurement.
{"formula": "Ta3Nb4W", "space_group": "P4/mmm", "property": "orbital make-up of the electronic states", "method": {"name": "r²SCAN, with Löwdin's projections of the states", "program": "our DFT code", "known_error": "In our tests on 61 crystals, our DFT code and VASP agreed within 0.05 eV on a centre and 1 point on a share nine times in ten, but another choice of orbitals often changes a share by 10 to 60% of itself, and typically moves a centre by 0.1 eV, or by 0.3 for an early metal's d and 0.7 for a metal's p."}, "notes": ["Our DFT code projects the states on free atoms' orbitals, made orthogonal by Löwdin's method, and our own script averages over energy, so counts and shares are approximate.", "A shell's centre is the mean energy of the middle 80% of its filled states, over all its element's atoms, and its marks are the means around their 10% and 90% points. Its count includes its share of the bonds, so a formally empty shell has one too.", "Energies are from the Fermi level, and states are counted down to −17 eV. A shell may have gaps between its marks, so its centre is a mean and needn't be a level. Weight in a distant band can pull a mark far out, and the centre too.", "Densities of states are of both spins, and are converged to about 5%, except beside narrow peaks and in dips. Those at the Fermi level are averaged over about 0.1 eV, so beside a steep edge they take in its tail.", "The rest of the states lies in shells that aren't named, such as most elements' outer s, or in no orbital, as between the atoms. Most metals' empty p shells aren't projected on, so their neighbours' counts and shares take in part of that weight.", "These states are calculated without spin–orbit coupling, which would split Ta 5d and W 5d."], "values": {"filled_shells": {"Ta 5d": {"electrons_per_atom": 3.9, "centre_eV": -1.67, "lower_mark_eV": -3.6, "upper_mark_eV": -0.3}, "Nb 4d": {"electrons_per_atom": 4.3, "centre_eV": -1.8, "lower_mark_eV": -3.7, "upper_mark_eV": -0.3}, "W 5d": {"electrons_per_atom": 4.9, "centre_eV": -1.89, "lower_mark_eV": -3.6, "upper_mark_eV": -0.5}}, "states_at_the_fermi_level_per_eV_per_atom": 1.16, "mean_states_per_eV_per_atom_in_ranges_from_the_fermi_level": {"−1.5 to 0 eV": 1.4, "−0.3 to 0 eV": 1.48, "0 to 0.3 eV": 1.04, "0 to 1.5 eV": 0.56}, "shares_at_the_fermi_level_percent": {"Nb 4d": 43, "Ta 5d": 34, "W 5d": 8, "the rest": 15}, "states_at_the_fermi_level_per_eV_per_atom_of_its_element": {"Ta 5d": 1.06, "Nb 4d": 1.0, "W 5d": 0.72}}, "structure": {"cell": {"a": 4.641, "c": 6.57}, "sites": [["Ta", "1a", 0, 0, 0], ["Ta", "1b", 0, 0, 0.5], ["Ta", "1c", 0.5, 0.5, 0], ["Nb", "4i", 0, 0.5, 0.2546], ["W", "1d", 0.5, 0.5, 0.5]], "relaxed_in": "r²SCAN", "starting_structure": "a calculated one from the Alexandria database"}, "ground_state": {"method": "r²SCAN", "program": "our DFT code", "energy_above_hull_meV_per_atom": 32, "magnetic_order": "none"}, "notes_on_the_results": {"notes": ["Within 1.5 eV of the Fermi level the density of states, per eV and atom and averaged over about 0.1 eV, is highest (1.74) at −0.35 eV. It stays above half of that from −1.93 to +0.33 eV, which reaches beyond those 1.5 eV. Within 1.5 eV of the Fermi level it is lowest (0.33) at +1.00 eV."]}, "run_times": {"this_property": ["Our DFT code, r²SCAN single point with density of states (8 atoms, 384 k-points, 1,960-point k-mesh for the density of states): 14 s on 16 vCPUs (AMD EPYC)."]}}